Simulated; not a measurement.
{"fragment": "HfH(cyclo[CCHCHCHCH])Cp(NH)", "formula": "HfC10H11N", "abbreviations": {"Cp": "cyclopentadienyl, C5H5"}, "face": "HfN(100)", "about": "Part of a network of reactions for the thermal atomic layer deposition of HfN on itself. The slab was cut from the crystal at rev-vdW-DF2's lattice (a = 4.529 Å), and is 6.9 Å thick, with its lowest 50% of atoms held and Hf and N outermost. In rev-vdW-DF2 it had the lowest surface energy of 6 endings with the film's own formula, of 6 low-index faces that aren't polar, each in its smallest cell. In rev-vdW-DF2's tests of this slab with Cl, CO and an adatom, a finer k-mesh than the energies' moved an energy of adsorption by up to 0.02 eV (1.1%), a wider cell (where the site was the same) by 0.01 eV (0.6%), and more held layers by 0.07 eV (3.0%), where the percentages are of those energies' mean size. Its low work function can bring the program's warning of density in the vacuum, but 7.5 Å more vacuum moved the energies of NH₃, NH₂ and Br by at most 0.001 eV (0.1% of their binding). Vibrations are taken on a rigid slab, so by the reduced mass the stretch of a bond to one of its N, other than H's, can be a quarter or more too low.", "method": "Plane-wave PAW DFT. rev-vdW-DF2 made the structures and vibrations, from starts that learned potentials proposed, and r²SCAN+rVV10, optB88-vdW and RPBE are single points on those structures. optB88-vdW is close kin to rev-vdW-DF2, so their agreement shows little, and RPBE has no dispersion, so it binds large fragments too weakly. A star marks what is adsorbed. Each fragment is alone in its cell on a clean face, where a film that grows is crowded and rough. Energies are electronic, with no zero-point energy unless they say so. The slab is Hf60N60, with its lowest 60 atoms held, in a cell of 1.54 nm² by 25 Å, with a dipole correction. Its k-mesh is 2×2 shifted for structures and 3×3 shifted for energies, which are extrapolated from a Gaussian smearing of 0.2 eV. Each energy had a search for lower electronic states. rev-vdW-DF2's also tested for a magnet, and the other methods have spin only where it found one. Free molecules and solids were relaxed in rev-vdW-DF2 too, in cells and meshes of their own, and each method has one cutoff for them and the slab. Atoms count as bonded within 1.22 times the sum of their covalent radii plus 0.1 Å, and hollows of different stacking aren't told apart. Wavenumbers are with the slab held still, so by the reduced mass the stretch of a bond to one of its atoms is too low, by up to about half where that atom is much the lighter.", "search": "The learned potential PET-MAD relaxed 112 starts, which were made by docking it at random sites. It then tried 96 changes to the lowest. Another learned potential relaxed 144 more starts. DFT relaxed 4 of the proposed structures.", "known_errors": ["Against 9 binding energies of H, O and small molecules on Ru, Rh and Ir, derived from measurements, the mean absolute error was 0.33 eV (29% of the mean size) in rev-vdW-DF2, 0.49 (43%) in r²SCAN+rVV10, 0.33 (29%) in optB88-vdW and 0.29 (25%) in RPBE. In rev-vdW-DF2, all of them were too strong. RPBE's error is mostly that of NH₃ and two alkanes, which it binds too weakly or not at all. In rev-vdW-DF2, 7 differences between them of over 0.2 eV (0.61 on average) were 25% off, and 100% had the right sign. So rev-vdW-DF2 missed our pass mark (0.2 eV and 25%, with differences under 50% off and 85% right in sign). Trends between faces are barely tested. No measured case had a halogen, a precursor or a large ligand, or was on Mo or a compound.", "In all 26 whole reactions that were checked against tabulated enthalpies (of metal halides, carbonyls and RuO₄), all four methods put the way from the gaseous precursor to the film too far uphill, by a mean 1.6 to 1.9 eV a molecule (47% to 57% of the mean size). Their spread doesn't show this error, and how it's shared among the steps is unknown.", "A random 75 early fragments were searched again, about three times as hard and from another seed. In rev-vdW-DF2 that found a state over 0.1 eV lower (3% of a mean formation energy) in 6 of them, by at most 0.8 eV. The larger ones among them had had about 50 to 65 starts on PET-MAD, where later ones have 112."], "first_starts_that_became_something_else_on_PET-MAD": {"HfCp2(NH)*": 5, "Hf(cyclo[CCHCHCHCH])(NH2)(Cp)*": 2, "HfH([CH]1[CH][CH][C]([CH]2[CH][CH][CH][CH]2)[CH]1)(NH)*": 2, "Hf([CH]1[CH][CH][C]([CH]2[CH][CH][CH][CH]2)[CH]1)(NH2)*": 1, "others": 1}, "formation_energy_eV": {"reaction": "Hf(solid) + 10 CH4(g) + NH3(g) → HfH(cyclo[CCHCHCHCH])Cp(NH)* + 16 H2(g)", "rev-vdW-DF2": 5.98, "r²SCAN+rVV10": 6.56, "optB88-vdW": 5.46, "RPBE": 9.22, "range": "3.76 eV, 55% of their mean size (1.10 eV without RPBE)", "signs": "agree"}, "in_rev-vdW-DF2": {"bonded": "Hf to 4 Hf and 1 N; C to 1 Hf; H to 1 Hf; N to 1 Hf", "bonds_to_the_slab_Å": {"Hf1–N(s)": [2.4], "Hf1–Hf(s)": [3.2, 3.28, 3.35, 3.63], "C12–Hf(s)": [2.34], "H21–Hf(s)": [1.93], "N22–Hf(s)": [2.04]}, "own_bonds_Å": {"Hf1–C2": 2.52, "Hf1–C4": 2.52, "C2–C4": 1.42, "Hf1–C6": 2.53, "C4–C6": 1.42, "Hf1–C8": 2.52, "C6–C8": 1.42, "Hf1–C10": 2.51, "C2–C10": 1.42, "C8–C10": 1.43, "Hf1–C12": 2.31, "C12–C13": 1.45, "C13–C15": 1.42, "C15–C17": 1.42, "C12–C19": 1.46, "C17–C19": 1.42, "Hf1–H21": 2.05, "Hf1–N22": 2.06}, "bader_charge_e": -1.45, "bader_charges_e": {"Hf1": 2.0, "C2": -0.14, "C4": -0.14, "C6": -0.14, "C8": -0.14, "C10": -0.18, "C12": -0.63, "C13": -0.17, "C15": -0.12, "C17": -0.13, "C19": -0.18, "N22": -1.44}, "work_function_eV": {"clean": 2.87, "with_it": 3.31}, "d_band_centre_of_the_bonded_atoms_when_clean_eV": 1.44, "largest_move_of_a_slab_atom_Å": 0.29, "wavenumbers_cm-1": "42 48 61 71 84 101 111 144 162 201 212 224 262 271 277 330 444 484 523 576 592 603 605 643 671 707 723 759 782 785 800 814 828 833 834 836 862 878 974 987 1004 1008 1011 1034 1052 1057 1088 1114 1121 1240 1249 1317 1357 1361 1381 1385 1426 1429 1615 3046 3058 3081 3098 3125 3131 3144 3146 3158 3449", "poses_and_their_eV_above_it_on_the_structures_mesh": [["Hf to 4 Hf and 1 N; C to 1 Hf; H to 1 Hf; N to 1 Hf", 0.0], ["Hf to 4 Hf and 1 N; C to 2 Hf; C to 1 Hf (×4); H to 1 Hf; N to 1 Hf", 0.13], ["Hf to 4 Hf and 1 N; C to 2 Hf; C to 1 Hf (×4); H to 1 Hf; N to 1 Hf", 0.14]], "structure_Å": "Hf1 0.00 0.00 2.45; C2 1.44 -0.37 4.48; H3 2.49 -0.11 4.40; C4 0.39 0.49 4.89; H5 0.49 1.54 5.18; C6 -0.83 -0.23 4.82; H7 -1.81 0.16 5.06; C8 -0.53 -1.54 4.37; H9 -1.25 -2.34 4.21; C10 0.87 -1.63 4.15; H11 1.41 -2.51 3.81; C12 -1.99 1.17 2.28; C13 -2.15 2.61 2.47; H14 -1.30 3.30 2.55; C15 -3.49 2.92 2.77; H16 -3.88 3.90 3.06; C17 -4.24 1.71 2.76; H18 -5.29 1.60 3.03; C19 -3.34 0.66 2.44; H20 -3.58 -0.41 2.51; H21 -0.91 -1.75 1.89; N22 1.25 1.62 2.17; H23 1.73 2.08 2.95; Hf(s) -1.72 1.05 -0.04; Hf(s) 1.45 1.84 0.15; Hf(s) -0.89 -2.08 -0.02; Hf(s) 2.24 -1.32 -0.08; N(s) 0.26 -0.10 0.06"}, "run_times": ["a search for a fragment's poses with the learned potential PET-MAD (143 atoms): 1,313 s on 16 vCPUs (Intel Xeon).", "relaxations with a learned potential, and not DFT (143 atoms): 43 s on one shared H100.", "rev-vdW-DF2 relaxation of a slab, 5 runs (120 to 143 atoms): 125 to 2,304 s each on 16 vCPUs (AMD EPYC, Intel Xeon).", "a run of the DFT code that needed more memory, 2 runs (120 to 143 atoms): 218 to 1,107 s each on 16 vCPUs (AMD EPYC, Intel Xeon).", "rev-vdW-DF2 single point on a slab, with a search for lower electronic states, 2 runs (120 to 143 atoms): 807 to 928 s each on 32 vCPUs (AMD EPYC).", "r²SCAN+rVV10 single point on a slab, with a search for lower electronic states, 2 runs (120 to 143 atoms): 899 to 1,299 s each on 16 vCPUs (Intel Xeon).", "optB88-vdW single point on a slab, with a search for lower electronic states, 2 runs (120 to 143 atoms): 219 to 348 s each on 16 vCPUs (AMD EPYC, Intel Xeon).", "RPBE single point on a slab, with a search for lower electronic states, 2 runs (120 to 143 atoms): 162 to 239 s each on 16 vCPUs (AMD EPYC).", "rev-vdW-DF2 single point on a slab, with a search for lower electronic states (120 atoms): 70 s on 16 vCPUs (AMD EPYC).", "rev-vdW-DF2 force constants of an adsorbate by finite differences in the DFT code, 4 runs (143 atoms): 1,694 to 2,849 s each on 16 vCPUs (AMD EPYC, Intel Xeon)."]}